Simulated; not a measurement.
{"formula": "MgCoP4O12", "space_group": "C2/c", "property": "magnetic ground state among collinear orders", "method": {"name": "r²SCAN+U (U = 2.3 eV on Co)", "program": "dft", "known_error": "On oxides and halides with a U in our tests, it told rightly whether a magnet has a net moment or is an antiferromagnet in 158 of 184, missed measured ordered moments by 0.3 μB on average, and gave an order to 10 of 11 that really have none. Its competing phases and elements may have used one too. Put on one zero, their energies agreed within 0.13 meV per atom in nine of ten, but about one magnetic run in fifty ended in another state."}, "notes": ["The moments are spins alone, and a site's is that within a sphere whose radius is about 0.4 of its atom's shortest bond.", "In our tests on oxides, the gap in r²SCAN with a U missed measured ones by 0.5 eV on average, and was about as often too wide as too narrow."], "caution": "Some of these results are doubtful; see the notes after them.", "structure": {"cell": {"a": 11.768, "b": 8.267, "c": 10.023, "beta": 119.01}, "sites": [["Mg", "4e", 0, 0.552, 0.25], ["Co", "4c", 0.25, 0.25, 0], ["P", "8f", 0.0093, 0.2389, 0.4778], ["P", "8f", 0.1972, 0.0097, 0.6958], ["O", "8f", 0.0292, 0.3803, 0.4033], ["O", "8f", 0.0465, 0.2608, 0.9158], ["O", "8f", 0.0766, 0.108, 0.1495], ["O", "8f", 0.1447, 0.146, 0.5664], ["O", "8f", 0.1995, 0.421, 0.8225], ["O", "8f", 0.2326, 0.0777, 0.8466]], "relaxed_in": "r²SCAN+U (U = 2.3 eV on Co)", "starting_structure": "a calculated one from the Materials Project"}, "values": {"magnetic_order": "antiferromagnetic", "kind_of_order_is_decided_in_this_method": true, "net_moment_μB_per_formula_unit": 0.0, "site_moments_μB": {"Co": [2.63, -2.63]}, "list_of_orders": [{"order": "the ground state's order (spins opposed in all of the Co–Co pairs at 5.58 Å, all at 6.50 Å and none at 7.19 Å)", "energy_meV_per_magnetic_atom": -1.9}, {"order": "spins opposed in none of the Co–Co pairs at 5.58 Å, all at 6.50 Å and all at 7.19 Å", "energy_meV_per_magnetic_atom": -1.8}, {"order": "spins opposed in half of the Co–Co pairs at 5.58 Å, half at 6.50 Å and none at 7.19 Å", "energy_meV_per_magnetic_atom": -0.9}, {"order": "spins opposed in half of the Co–Co pairs at 5.58 Å, half at 6.50 Å and all at 7.19 Å", "energy_meV_per_magnetic_atom": -0.9}, {"order": "parallel spins", "energy_meV_per_magnetic_atom": 0}]}, "ground_state": {"method": "r²SCAN+U", "program": "dft", "energy_above_hull_meV_per_atom": 0}, "notes_on_the_results": {"notes": ["By their coarse meshes of k-points, the list's energies can be several meV off.", "Spins are opposed in all of the Co–Co pairs at 5.58 Å and in all at 6.50 Å. The spins form alternating (001) layers, 4.4 Å apart.", "This is the lowest state found from seven collinear starts. The list's distances and energies, per Co, are from rougher runs with fewer k-points, on the structure relaxed from parallel spins. With the full k-points, and relaxed only where that promised a gain, this state lies 1.9 meV per Co below parallel spins. Relaxing this order promised next to no gain, so its structure is the one to which the parallel start relaxed. The list leaves out further states, from 0.0 up.", "The electrons with a U may settle in several states, and this is the lowest that a search found in this cell."]}}